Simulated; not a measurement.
{"formula": "LiNb2O5", "space_group": "Cmcm", "property": "electron–phonon coupling and superconductivity", "method": {"name": "Harmonic phonons and their coupling to the electrons by linear response in r²SCAN, without spin–orbit coupling, and then the isotropic Eliashberg equations, with an assumed μ* of 0.13, the conventional value (arXiv:cond-mat/9604124), which we take at the phonons' root mean square energy", "program": "dft", "known_error": "In our tests on 39 superconductors it gave 0.3 to 5.5 times the measured transition temperature, and typically 1.3 times, on 20 its λ was typically 1.5 times the value inferred from experiment, and a few metals that hardly superconduct, or don't, got transitions of up to 12 K."}, "notes": ["The mesh of phonons stands for a supercell 12 Å wide. The electrons' smearing of 0.4 eV, with which the phonons were calculated, can hide a weak charge-density wave. For the sums over the Fermi surface, the phonons and their coupling were interpolated onto a much denser mesh.", "A transition temperature of zero means that none was found down to 0.1 K."], "caution": "Some of these results are doubtful; see the notes after them.", "structure": {"cell": {"a": 3.88, "b": 9.902, "c": 10.427}, "sites": [["Li", "4c", 0, 0.1774, 0.25], ["Nb", "8f", 0, 0.1374, 0.5741], ["O", "4c", 0, 0.7908, 0.25], ["O", "8f", 0, 0.0435, 0.1136], ["O", "8f", 0, 0.3149, 0.0533]], "relaxed_in": "r²SCAN", "starting_structure": "a calculated one from the Alexandria database"}, "values": {"electron_phonon_coupling_lambda": 0.24, "lambda_by_the_element_that_moves": {"Li": 0.03, "Nb": 0.07, "O": 0.14}, "three_lowest_branches_share_of_lambda_percent": 7, "most_strongly_coupled_share_of_the_zone_that_gives_half_of_lambda_percent": 11, "superconducting_temperature_K": 0.0, "superconducting_temperature_at_other_mu_star_K": {"0.10": 0, "0.16": 0}, "superconducting_temperature_anisotropic_K": 0.0, "sommerfeld_coefficient_with_phonon_enhancement_mJ_per_K2_per_mol_of_formula_units": 3.2, "states_of_both_spins_at_fermi_level_per_eV_per_atom": 0.14, "plasma_energy_eV": 1.9, "root_mean_square_fermi_speed_1e6_m_per_s": 0.35, "coupling_weighted_logarithmic_mean_phonon_energy_meV": 35, "coupling_weighted_root_mean_square_phonon_energy_meV": 46, "lambda_times_mean_square_phonon_energy_meV2": 490, "phonon_energy_below_which_half_of_lambda_lies_meV": 37, "highest_phonon_energy_meV": 98}, "ground_state": {"method": "r²SCAN", "program": "dft", "energy_above_hull_meV_per_atom": 50, "magnetic_order": "none"}, "notes_on_the_results": {"notes": ["With an eighth of the points on the mesh for the Fermi surface, λ comes out within 1%. The full mesh's density of states is within 3% of the converged one. The phonons' own mesh wasn't refined. At q = (0, 0, 0.5), q = (0, 1, 0.5), q = (0.5, 0.5, 0) and q = (0.5, 0.5, 0.5) in the reciprocal axes of the cell that is given, where a distortion would double the primitive cell, the phonons are merely interpolated, so an instability there could be missed."]}, "run_times": {"this_property": ["r²SCAN single point (16 atoms, 48 k-points): 5 s on 4 vCPUs (AMD EPYC).", "r²SCAN single point (16 atoms, 450 k-points): 12 s on 16 vCPUs (Intel Xeon).", "r²SCAN relaxation (16 atoms, 192 k-points, 5 steps): 8 s on 16 vCPUs (AMD EPYC).", "r²SCAN DFPT electron–phonon coupling with its ground state, Boltzmann resistivity and Eliashberg equations (16 atoms, 324 k-points, 12-point q-mesh, 6,144-point fine k- and q-mesh): 55 min on 60 vCPUs (Intel Xeon).", "Together these used 55 vCPU-hours."]}}